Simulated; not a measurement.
{"formula": "MgSO4·5H2O", "space_group": "P-1", "property": "Seebeck coefficient against doping and temperature", "of": {"carriers": "electrons"}, "method": {"name": "Boltzmann equation at a constant relaxation time, on HSE06's bands with spin–orbit coupling, as our own script fitted them to its levels and r²SCAN's", "program": "The DFT code and BoltzTraP2 26.3.1", "known_error": "In our only tests with gaps over 1 eV in r²SCAN, on three oxides and TiCoSb, whose gaps reach 2.2 eV, it fell short of all 14 measured coefficients, typically by a third. Our checks add no k-points between the lines that a note describes, so a value can occasionally be off by several times what they show, above all where many bands cross near an edge, as in a supercell."}, "notes": ["Each mass is that of one parabolic band with as many electrons and the same conductivity or Seebeck coefficient.", "The values without an axis are for grains of all orientations side by side. In so low a symmetry the axes are the conductivity's principal ones, which are found anew at each doping and temperature.", "While one sign of carrier conducts, the coefficient depends on how the relaxation time changes with energy, and not on its length. The second set of values has scattering in proportion to the density of states, which in doped crystals missed measurements by more, nearly always falling short, and sometimes had the wrong sign.", "The highest power factor is sought among the dopings of 10¹⁷ to 10²¹ per cm³ that give the coefficient the carriers' own sign, and leave the Fermi level within 0.5 eV of the gap.", "Doping only moves the Fermi level in the static crystal's bands, which is crude at 10²¹ per cm³. Phonon drag and polarons are left out, and whether the crystal can be so doped or so heated isn't calculated.", "The remaining notes are on the crystal's structure and ground state.", "The gap in r²SCAN+rVV10 is typically 20 to 30% too narrow, by our tests."], "caution": "Some of these results are doubtful; see the notes after them.", "structure": {"cell": {"a": 6.019, "b": 6.198, "c": 10.291, "alpha": 75.87, "beta": 81.72, "gamma": 70.39}, "sites": [["Mg", "1a", 0, 0, 0], ["Mg", "1g", 0, 0.5, 0.5], ["H", "2i", 0.097, 0.32, 0.1013], ["H", "2i", 0.1208, 0.1528, 0.708], ["H", "2i", 0.179, 0.6276, 0.8784], ["H", "2i", 0.2205, 0.7988, 0.51], ["H", "2i", 0.2647, 0.6067, 0.6446], ["H", "2i", 0.275, 0.1235, 0.3645], ["H", "2i", 0.2583, 0.9388, 0.2911], ["H", "2i", 0.3607, 0.1472, 0.6264], ["H", "2i", 0.3649, 0.1683, 0.8716], ["H", "2i", 0.4453, 0.8915, 0.8905], ["S", "2i", 0.344, 0.5342, 0.2103], ["O", "2i", 0.0321, 0.7381, 0.9069], ["O", "2i", 0.1535, 0.6884, 0.5751], ["O", "2i", 0.1743, 0.7723, 0.1686], ["O", "2i", 0.1896, 0.1931, 0.6179], ["O", "2i", 0.2751, 0.4346, 0.3503], ["O", "2i", 0.3123, 0.0302, 0.9029], ["O", "2i", 0.3327, 0.9568, 0.3639], ["O", "2i", 0.3454, 0.381, 0.1208], ["O", "2i", 0.4166, 0.4437, 0.7946]], "relaxed_in": "r²SCAN+rVV10", "starting_structure": "a measured one from the Crystallography Open Database"}, "values": {"net_doping_per_cm3": [1e+18, 1e+19, 1e+20, 1e+21], "seebeck_coefficient_microvolt_per_K": {"300 K": [-408, -217, -70, null], "600 K": [-498, -302, -127, null], "900 K": [-551, -354, -169, null]}, "seebeck_coefficient_with_scattering_by_density_of_states_microvolt_per_K": {"300 K": [-364, -176, -47, null], "600 K": [-452, -258, -92, null], "900 K": [-503, -307, -128, null]}, "seebeck_coefficient_by_axis_microvolt_per_K": {"best conducting": {"300 K": [-408, -217, -70, null], "600 K": [-498, -302, -127, null], "900 K": [-551, -354, -169, null]}, "second": {"300 K": [-408, -216, -70, null], "600 K": [-498, -302, -127, null], "900 K": [-551, -354, -169, null]}, "third": {"300 K": [-408, -217, -70, null], "600 K": [-498, -302, -127, null], "900 K": [-550, -353, -168, null]}}, "conductivity_over_relaxation_time_1e18_per_ohm_m_s": {"300 K": [0.054, 0.54, 5.3, null], "600 K": [0.053, 0.53, 5.2, null], "900 K": [0.052, 0.52, 5.1, null]}, "conductivity_over_relaxation_time_by_axis_1e18_per_ohm_m_s": {"best conducting": {"300 K": [0.056, 0.55, 5.4, null], "600 K": [0.055, 0.55, 5.4, null], "900 K": [0.054, 0.54, 5.3, null]}, "second": {"300 K": [0.055, 0.55, 5.3, null], "600 K": [0.054, 0.54, 5.2, null], "900 K": [0.053, 0.53, 5.2, null]}, "third": {"300 K": [0.052, 0.52, 5.1, null], "600 K": [0.051, 0.51, 5.0, null], "900 K": [0.05, 0.5, 4.9, null]}}, "fermi_level_above_the_conduction_band_bottom_eV": {"300 K": [-0.06, 0.01, 0.15, null], "600 K": [-0.17, -0.04, 0.13, null], "900 K": [-0.3, -0.12, 0.11, null]}, "conductivity_mass_in_electron_masses": {"300 K": [0.52, 0.52, 0.54, null], "600 K": [0.53, 0.53, 0.54, null], "900 K": [0.54, 0.54, 0.55, null]}, "seebeck_mass_in_electron_masses": {"300 K": [0.51, 0.51, 0.52, null], "600 K": [0.52, 0.52, 0.52, null], "900 K": [0.52, 0.52, 0.52, null]}, "highest_power_factor_over_relaxation_time_1e10_W_per_m_K2_s": {"300 K": 3.0, "600 K": 8.4, "900 K": 15}, "doping_at_that_power_factor_per_cm3": {"300 K": 3e+19, "600 K": 9e+19, "900 K": 2e+20}, "seebeck_coefficient_at_that_power_factor_microvolt_per_K": {"300 K": -130, "600 K": -132, "900 K": -134}, "gap_of_these_bands_eV": 7.42}, "ground_state": {"method": "r²SCAN+rVV10", "program": "dft", "energy_above_hull_meV_per_atom": 0, "magnetic_order": "none"}, "notes_on_the_results": {"notes": ["The bands are r²SCAN's, corrected by a fit to HSE06's own levels at 37 k-points. Near the edges the fit misses a point that is left out of it by about 2 meV, on average.", "The bands have a gap of 7.42 eV, against a gap of 6.16 eV in r²SCAN with spin–orbit coupling.", "Within 0.3 eV of their bottom, the conduction bands have minima at Γ (one valley).", "The sums count the calculated bands' states within 1.2 eV of the band edges, with BoltzTraP2's limit on the Fermi function's argument (fd._FD_XMAX) set to 60. For the second set, our script finds the mean squared velocity at each energy in bins of 0.005 meV, on up to eight randomly shifted k-meshes.", "BoltzTraP2 interpolated the bands from 578 k-points that symmetry leaves distinct, and misses further points near the edges by about 1 meV. The crystal's lattice planes lie up to 10.0 Å apart, so each k-point near a band edge was put on a line of 12 across the zone, at right angles to those planes. As a check, the sums were repeated with lines of half as many, and with a Fourier series that is smoother from one line to the next, each time with other random shifts. That changes the given tables of Seebeck coefficients and conductivities by 4% or less, with a coefficient's size taken as at least 86 μV/K and at most 500.", "A null Seebeck coefficient at one doping is where the Fermi level would lie over 0.5 eV beyond the gap, which wasn't calculated.", "The remaining notes are on the crystal's structure and ground state.", "Learned potentials relaxed some other structures of this formula and put them higher, and DFT didn't calculate them, so one may still be lower."]}, "run_times": {"this_property": ["r²SCAN single point, 2 runs (42 atoms): 7 s (32 k-points) and 14 s (126 k-points) on 16 vCPUs (AMD EPYC).", "r²SCAN single point with band energies, 2 runs (42 atoms, 32 k-points): 10 s (bands at 30 k-points) and 19 s (bands at 115 k-points) on 16 vCPUs (AMD EPYC).", "r²SCAN+SOC single point with band energies, 5 runs (42 atoms, 32 k-points): from 31 s (bands at 7 k-points) to 2.2 min (bands at 51 k-points) on 16 vCPUs (Intel Xeon), summing to 5.9 min.", "Gaussian-process model of a hybrid's correction to the bands, 3 runs: 1 to 2 s each on 4 vCPUs (AMD EPYC), summing to 4 s.", "HSE06+SOC single point with band energies, 3 runs (42 atoms, 12 k-points, light settings): from 1.8 min (bands at 9 k-points) to 3.0 min (bands at 12 k-points) on 32 vCPUs (Intel Xeon), summing to 6.6 min.", "r²SCAN+SOC single point with band energies, 5 runs (42 atoms, 32 k-points, bands at 83 k-points): 2.1 to 5.6 min each on 16 vCPUs (Intel Xeon), summing to 18 min.", "BoltzTraP2, band interpolation and Boltzmann transport, 3 runs (42 atoms, 15 bands): from 20 s to 34 s (both of those: 578 irreducible k-points) on 4 vCPUs (AMD EPYC), summing to 79 s.", "BoltzTraP2, band interpolation and search for valleys (42 atoms, 15 bands, 169 irreducible k-points): 3 s on 4 vCPUs (AMD EPYC).", "Together these used 10 vCPU-hours."]}}